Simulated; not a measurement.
{"formula": "C20H16N2O", "space_group": "P-1", "property": "relaxed structure and formation energy", "method": {"name": "r²SCAN+rVV10", "program": "dft", "known_error": "On molecular and organic crystals with hydrogen in our tests, none with a Hubbard U, it put 14 formation energies 0.1 eV per atom below their measured enthalpies, and made volumes 5% too small, on average. Its competing phases and elements may have used any of our builds. Put on one zero, their energies agreed within 0.13 meV per atom in nine of ten, but about one magnetic run in fifty ended in another state."}, "notes": ["The hull is built from a list of measured and predicted phases of these elements, in the same method. Most of those were relaxed by a learned potential and then loosely by DFT, which in a few left the potential's cell as it was.", "The formation energy leaves out zero-point energy, which matters with so much hydrogen.", "The cohesive energy is relative to free atoms, and not to free molecules.", "An organic compound can lie far above the hull and still keep, since its bonds change only over high barriers.", "The groups are judged by their atoms' distances, and leave out bonds to metals.", "A label such as C1 counts that element's sites, in the structure's order.", "The formation energy is relative to graphite, H₂ molecules, O₂ molecules and N₂ molecules.", "Our list of phases has no other structure of this formula, so none was compared.", "In a crystal of molecules, the gap in r²SCAN+rVV10 was typically 35 to 45% narrower than by G₀W₀ in our tests."], "structure": {"cell": {"a": 7.744, "b": 7.655, "c": 12.756, "alpha": 104.8, "beta": 101.93, "gamma": 91.02}, "sites": [["C", "2i", 0.0195, 0.2452, 0.4044], ["C", "2i", 0.0176, 0.736, 0.4885], ["C", "2i", 0.1102, 0.2167, 0.5938], ["C", "2i", 0.1283, 0.7253, 0.965], ["C", "2i", 0.1824, 0.1821, 0.3838], ["C", "2i", 0.161, 0.8888, 0.9441], ["C", "2i", 0.1835, 0.6718, 0.4704], ["C", "2i", 0.2287, 0.6433, 0.3594], ["C", "2i", 0.213, 0.6923, 0.0658], ["C", "2i", 0.2378, 0.2337, 0.8953], ["C", "2i", 0.247, 0.6585, 0.6598], ["C", "2i", 0.2671, 0.1529, 0.5713], ["C", "2i", 0.2806, 0.0239, 0.0222], ["C", "2i", 0.3037, 0.1366, 0.4657], ["C", "2i", 0.2991, 0.6361, 0.5584], ["C", "2i", 0.3201, 0.1943, 0.0027], ["C", "2i", 0.3321, 0.8214, 0.1434], ["C", "2i", 0.3693, 0.9893, 0.1236], ["C", "2i", 0.4391, 0.3157, 0.0842], ["C", "2i", 0.479, 0.7344, 0.8192], ["H", "2i", 0.0384, 0.6219, 0.9025], ["H", "2i", 0.0835, 0.2299, 0.6754], ["H", "2i", 0.0965, 0.9112, 0.8654], ["H", "2i", 0.1398, 0.5345, 0.2983], ["H", "2i", 0.0934, 0.2236, 0.8816], ["H", "2i", 0.209, 0.1703, 0.3021], ["H", "2i", 0.1866, 0.5634, 0.0821], ["H", "2i", 0.2121, 0.7654, 0.3301], ["H", "2i", 0.273, 0.1336, 0.8263], ["H", "2i", 0.2812, 0.3685, 0.8929], ["H", "2i", 0.3648, 0.6066, 0.3621], ["H", "2i", 0.3615, 0.1125, 0.6348], ["H", "2i", 0.4016, 0.7959, 0.2203], ["H", "2i", 0.4285, 0.0886, 0.4483], ["H", "2i", 0.4287, 0.5904, 0.5514], ["H", "2i", 0.4766, 0.4471, 0.0752], ["O", "2i", 0.3589, 0.6062, 0.7448], ["N", "2i", 0.0966, 0.7128, 0.68], ["N", "2i", 0.4911, 0.1116, 0.2021]], "relaxed_in": "r²SCAN+rVV10", "before_relaxation": {"source": "a measured one from the Crystallography Open Database", "space_group": "P-1", "cell": {"a": 7.886, "b": 7.923, "c": 13.018, "alpha": 104.27, "beta": 103.58, "gamma": 91.97}, "sites": [["C", "2i", 0.01, 0.2357, 0.4055], ["C", "2i", 0.0134, 0.7383, 0.4879], ["C", "2i", 0.12, 0.2177, 0.5913], ["C", "2i", 0.1336, 0.7239, 0.9678], ["C", "2i", 0.164, 0.1713, 0.3818], ["C", "2i", 0.1647, 0.8806, 0.947], ["C", "2i", 0.1701, 0.6692, 0.4671], ["C", "2i", 0.2028, 0.6337, 0.3553], ["C", "2i", 0.2161, 0.694, 0.0681], ["C", "2i", 0.2386, 0.2203, 0.9008], ["C", "2i", 0.2517, 0.6668, 0.6541], ["C", "2i", 0.2657, 0.1528, 0.5655], ["C", "2i", 0.2816, 0.015, 0.0253], ["C", "2i", 0.2892, 0.1314, 0.4606], ["C", "2i", 0.2888, 0.6359, 0.5525], ["C", "2i", 0.3199, 0.1811, 0.0073], ["C", "2i", 0.3308, 0.8214, 0.1456], ["C", "2i", 0.3664, 0.9835, 0.1265], ["C", "2i", 0.4362, 0.2993, 0.0886], ["C", "2i", 0.4853, 0.7463, 0.8143], ["H", "2i", 0.0568, 0.6361, 0.9148], ["H", "2i", 0.1078, 0.2334, 0.6623], ["H", "2i", 0.108, 0.8991, 0.8801], ["H", "2i", 0.111, 0.549, 0.302], ["H", "2i", 0.114, 0.211, 0.8871], ["H", "2i", 0.1801, 0.156, 0.3116], ["H", "2i", 0.1929, 0.5872, 0.0821], ["H", "2i", 0.194, 0.741, 0.331], ["H", "2i", 0.271, 0.137, 0.841], ["H", "2i", 0.281, 0.337, 0.9], ["H", "2i", 0.314, 0.592, 0.352], ["H", "2i", 0.3511, 0.1222, 0.6186], ["H", "2i", 0.386, 0.8002, 0.212], ["H", "2i", 0.3912, 0.0895, 0.4446], ["H", "2i", 0.3938, 0.5928, 0.5428], ["H", "2i", 0.464, 0.4095, 0.0804], ["O", "2i", 0.3692, 0.6175, 0.7379], ["N", "2i", 0.1123, 0.7265, 0.6779], ["N", "2i", 0.4855, 0.1056, 0.207]]}}, "values": {"formation_energy_eV_per_atom": -0.055, "energy_above_hull_meV_per_atom": 170, "cohesive_energy_eV_per_atom": 5.29, "band_gap_eV": 3.1, "gap_is_direct": false, "least_direct_gap_eV": 3.14, "density_g_per_cm3": 1.4, "volume_Å3_per_atom": 9.15, "magnetic_order": "none", "covalent_groups_of_non_metals_per_formula_unit": {"C20H16N2O": 1}, "dimensions_of_bonding": 0, "is_polar": false, "nearest_neighbours_Å": {"C–H": 1.08, "C–N": 1.3, "C–O": 1.36, "C–C": 1.37}, "neighbours": {"C1 and C18": "1 N at 1.36 to 1.37 Å and 2 C at 1.41 to 1.43 Å", "C2, C7, C13 and C16": "3 C at 1.37 to 1.49 Å", "C3, C4, C5, C6, C9, C12, C14, C15, C17 and C19": "1 H at 1.08 to 1.09 Å and 2 C at 1.37 to 1.41 Å (C–C–C 119 to 121°)", "C8 and C10": "3 H at 1.09 to 1.10 Å and 1 C at 1.49 Å", "C11 and C20": "1 N at 1.30 Å, 1 O at 1.36 to 1.39 Å and 1 C at 1.40 to 1.41 Å", "H1, H2, H3, H4, H5, H6, H7, H8, H9, H10, H11, H12, H13, H14, H15 and H16": "1 C at 1.08 to 1.10 Å", "O": "2 C at 1.36 and 1.39 Å (118° apart)", "N1 and N2": "2 C at 1.30 to 1.37 Å (116 to 117° apart)"}, "lowest_mixture_of_other_formulas": [{"formula": "C", "share_of_atoms": 0.462}, {"formula": "CH4", "space_group": "I-43m", "share_of_atoms": 0.256, "formation_energy_eV_per_atom": -0.258, "structure_is_from": "the Materials Project"}, {"formula": "NH3·H2O", "space_group": "Pbca", "share_of_atoms": 0.179, "formation_energy_eV_per_atom": -0.675}, {"formula": "NH3", "space_group": "P2_13", "share_of_atoms": 0.103, "formation_energy_eV_per_atom": -0.365, "structure_is_from": "the Materials Project"}], "energy_above_that_mixture_meV_per_atom": 170}, "measured": ["Measured at an unlisted temperature: a = 7.886 Å, b = 7.923 Å, c = 13.018 Å, α = 104.27°, β = 103.58° and γ = 91.97° (Acta Crystallographica E, 2015; COD 2240398). The relaxed volume is 6.5% smaller. In the measured cell, the relaxed fractional coordinates put every atom but H within 0.21 Å of its measured place, and every H within 0.40 Å. A measured place of H is often rough, above all where it was found with X-rays, which hardly see H and put it too near the atom that it is bonded to."], "notes_on_the_results": {"notes": ["DFT reaches this structure both by itself and after a learned potential has taken the relaxation's first steps. No distortion of lower symmetry was looked for, except any that an order of spins or orbitals brings, so the crystal may be unstable against one.", "Its volume ends 6% smaller than in the measured structure from which it began. The calculation leaves out thermal and zero-point expansion.", "The strongest bonds, judged by their lengths, form separate C₂₀H₁₆ON₂ groups, and the shortest contact between those is H–H at 2.14 Å. Between atoms other than H it is C–N at 3.22 Å.", "No moments survive from a start with parallel spins.", "The band gap is indirect, from the zone-boundary point k = (0.5, −0.5, 0) to the zone-boundary point k = (0.5, 0, 0). The least direct gap lies at the zone-boundary point k = (0.5, 0, −0.5). Here k is in the reciprocal axes of the conventional cell."]}, "run_times": {"relaxation_and_ground_state": ["The learned potential PET-MAD, first guess at the structure, which DFT may not use (78 atoms): 71 s on 4 vCPUs (AMD EPYC).", "r²SCAN+rVV10 single point, 2 runs (78 atoms, 18 k-points, spin-polarised): 15 to 19 s each on 16 vCPUs (AMD EPYC).", "r²SCAN+rVV10 relaxation, 5 runs (78 atoms): from 15 s (18 k-points, 2 steps) to 65 s (18 k-points, 13 steps) on 16 vCPUs, summing to 2.8 min.", "r²SCAN+rVV10 single point with band energies, 3 runs (78 atoms, 18 k-points): from 19 s (bands at 30 k-points) to 37 s (bands at 95 k-points) on 16 vCPUs (AMD EPYC), summing to 86 s.", "Together these used 81 vCPU-minutes."]}}